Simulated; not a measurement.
{"formula": "MgHgTe2", "space_group": "R3m", "property": "Bader charges", "method": {"name": "r²SCAN+rVV10, with Bader's analysis of the density", "program": "our DFT code", "known_error": "In our tests on over 100 crystals, our DFT code's and VASP's mean charges of an element differed by 0.01 e in the median, and by about 0.3 e at most, in perchlorates, where our DFT code's match a calculation with all the electrons."}, "notes": ["Sites are numbered by element in the order of the structure's list, and are given only where an element's atoms differ by 0.05 e or more.", "A Bader charge is not an oxidation state: in a salt it's usually smaller, and in an alloy it also counts how the atoms share the space.", "Our own script averages the atoms' charges, and gives any maximum of the density on a bond between two like atoms of a non-metal or metalloid to those atoms.", "The values leave out spin–orbit coupling.", "The remaining notes are on the crystal's structure and ground state.", "The ground state's two gaps alone don't show whether spin–orbit coupling has inverted the bands.", "Without spin–orbit coupling, a narrow gap in r²SCAN+rVV10 of a compound of Sb, Te, Hg or Tl can be too wide as well as too narrow.", "With spin–orbit coupling a gap in r²SCAN+rVV10 is usually too narrow, unless the bands are inverted, so it needn't be nearer the real one than the gap without."], "values": {"mean_charges_e": {"Mg": 1.6, "Hg": 0.18, "Te": -0.89}, "charges_of_unlike_sites_e": {"Te1": -1.25, "Te2": -0.53}, "mean_basin_volumes_Å3": {"Mg": 7.7, "Hg": 29.7, "Te": 49.4}}, "structure": {"cell": {"a": 4.599, "c": 22.306}, "sites": [["Mg", "3a", 0, 0, 0], ["Hg", "3a", 0, 0, 0.4982], ["Te", "3a", 0, 0, 0.371], ["Te", "3a", 0, 0, 0.8746]], "relaxed_in": "r²SCAN+rVV10", "starting_structure": "a calculated one from the Alexandria database"}, "ground_state": {"method": "r²SCAN+rVV10", "program": "our DFT code", "energy_above_hull_meV_per_atom": 11, "magnetic_order": "none"}, "run_times": {"this_property": ["Our DFT code, r²SCAN+rVV10 single point with Bader charges (4 atoms, 256 k-points): 17 s on 4 vCPUs (AMD EPYC)."]}}